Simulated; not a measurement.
{"property": "XPS core-level shifts at a defect", "host": "β-Ga₂O₃", "formula": "Ga2O3", "space_group": "C2/m", "defect": "Zn on a site of Ga next to Zr on a site of Ga", "symbol": "Zn_Ga–Zr_Ga(0)", "charge": 0, "series": ["Core-level shifts of Zn in β-Ga₂O₃", "Core-level shifts of Zr in β-Ga₂O₃", "Core-level shifts of the host's atoms around a guest on a site of Ga next to Zr on a site of Ga in β-Ga₂O₃"], "method": "Every value is calculated by DFT, and not measured, in the plane-wave PAW program VASP 6.6.1. The cell has 170 sites, on a lattice from r²SCAN in our DFT code, with one mean-value k-point, a cutoff of 410 eV, a finer grid for the density than usual and the PAW files Ga_d_GW, O, Zn and Zr_sv. The start is the lowest state of this charge in an earlier search of many sites, shapes and spins, in r²SCAN and HSE06. Its relaxation is in the meta-GGA r²SCAN, as a closed shell. That state's bonds, charges and core levels are used to choose at most three atoms, within 5.5 Å of the defect. On that structure, r²SCAN, the screened hybrid HSE06 and the GGA PBEsol give each one's binding energy as the difference of two total energies (ΔSCF), without and with a whole core hole. Its electron leaves the cell, the valence electrons relax, and the atoms and the other core electrons are held. The hole has no spin, and there is no spin–orbit coupling. Such an energy holds a constant of the PAW file, so only its shift is given, from a reference in the same supercell. Our own code aligns each cell with the perfect one by its far atoms' core levels, and takes out the potential of a charged defect's images, as Kumagai and Oba's point charges (Phys. Rev. B 89, 195205) in the crystal's calculated static permittivity. Bader charges are from critic2, with the smooth valence density summed in the whole density's basins, so they can differ from all-electron ones. The warm-ups start from neutral atoms' density, which in a charged cell draws a harmless warning from VASP's mixer (BRMIX).", "definitions": "A positive shift is to a higher binding energy. It's that between two peaks of one sample, with one Fermi level, in the limit of few defects. A defect that moves the Fermi level also moves all the peaks together, which isn't counted. A charged defect's own potential is counted, with no screening by free carriers or by a nearby defect of the other sign. The initial-state part is from the Kohn–Sham core level in the ground state, and the screening part is the rest, which is negative where the electrons screen the hole better than at the reference. The final state is the one that an SCF with a closed shell reached, and there are no satellites, widths or intensities. Few atoms lie beside a dilute defect, so a shift doesn't show that its peak could be seen. A small v is a vacancy.", "lab_check": "This method missed its lab check, whose mark was a mean miss of 25%. On 36 shifts of a host's atom with one or two known bonds changed, r²SCAN's mean miss was 0.63 eV, or 56% of the measured shifts' mean size (59% in HSE06 and 52% in PBEsol). Of the 34 that were measured at 0.3 eV or more, it gave 33 the right sign and 1 almost no shift, but it gave the smaller shift of Si–H in silicon the wrong sign. All are lines of O, C, Si, Ge or As, so no metal's line was checked, and none was measured at a lone defect in a bulk crystal. They are of the same bond at a surface, at an interface or in a film, where its strain, screening and charge differ. Our shift was too large in 13 of the 14 where our defect was charged (mostly O–H), and too small in 15 of the 22 where it was neutral. On 6 shifts between two forms of a guest, mostly in heavily doped or implanted samples, r²SCAN's mean miss was 2.55 eV (89%), with every sign right. Most of that miss is from two shifts in SiO₂ between forms of opposite charge, which it made about 2.5 times too large.", "known_error": "In our tests in r²SCAN, a cell about twice as large moved 35 shifts at 16 charged defects by a mean 0.02 eV (1.5% of their mean size) and at most 0.08, and 12 shifts at 6 neutral ones by a mean 0.04 eV (6%) and at most 0.15, at a deep defect in silicon. A cutoff of 600 eV with harder PAW files for the light elements moved 20 shifts by a mean 0.01 eV (0.7%). Like atoms' core levels in the perfect cells differ by up to 0.04 eV, and mostly by under 0.01, so a shift of under 0.1 eV means little. Searching 61 defects again, with three times the random moves, found a lower state at 7 of their 183 stable charges (4%).", "lines": [{"line": "Zn 2p", "atom": "Zn1", "which": "the defect's own Zn", "neighbours_in_r²SCAN": "6 O at 1.99 to 2.29 Å", "Bader_charge_in_r²SCAN_e": 1.38, "against": "the line of Zn_Ga(-1) in the same crystal", "shift_eV": {"r²SCAN": 0.58, "HSE06": 0.59, "PBEsol": 0.57}, "agreement_between_methods": "The three methods agree on the sign. They span 0.02 eV, or 3% of their mean size.", "parts_in_r²SCAN_eV": {"initial_state": 0.62, "screening": -0.04}, "alignment_and_images_included_in_r²SCAN_eV": 0.38, "reference_sites_in_r²SCAN": [{"neighbours": "6 O at 2.00 to 2.21 Å", "Bader_charge_e": 1.38}]}, {"line": "Zr 3d", "atom": "Zr2", "which": "the defect's own Zr", "neighbours_in_r²SCAN": "6 O at 1.97 to 2.23 Å", "Bader_charge_in_r²SCAN_e": 2.67, "against": "the line of Zr_Ga(+1) in the same crystal", "shift_eV": {"r²SCAN": -0.57, "HSE06": -0.58, "PBEsol": -0.55}, "agreement_between_methods": "The three methods agree on the sign. They span 0.03 eV, or 5% of their mean size.", "parts_in_r²SCAN_eV": {"initial_state": -0.57, "screening": 0.0}, "alignment_and_images_included_in_r²SCAN_eV": -0.34, "reference_sites_in_r²SCAN": [{"neighbours": "6 O at 2.02 to 2.18 Å", "Bader_charge_e": 2.68}]}, {"line": "O 1s", "atom": "O3", "which": "the O whose bonds the defect changes most, or one of several such, which is on or near a site of its own, 2.0 Å from the nearest part of the defect", "neighbours_in_r²SCAN": "1 Ga at 1.83 Å, 1 Zr at 1.97 Å and 1 Zn at 2.09 Å", "Bader_charge_in_r²SCAN_e": -1.29, "against": "the line of O on the same kind of site in the perfect crystal", "shift_eV": {"r²SCAN": -0.06, "HSE06": -0.06, "PBEsol": -0.07}, "shift_from_the_mean_line_of_all_its_sites_eV": {"r²SCAN": -0.28, "HSE06": -0.29, "PBEsol": -0.29}, "agreement_between_methods": "The three methods agree that it's within 0.1 eV of zero. They span 0.01 eV.", "parts_in_r²SCAN_eV": {"initial_state": 0.06, "screening": -0.12}, "alignment_and_images_included_in_r²SCAN_eV": 0.04, "reference_sites_in_r²SCAN": [{"share": 0.33, "neighbours": "4 Ga at 1.87 to 2.08 Å", "Bader_charge_e": -1.31, "shift_from_the_mean_eV": 0.1}, {"share": 0.33, "neighbours": "3 Ga at 1.84 to 1.94 Å", "Bader_charge_e": -1.3, "shift_from_the_mean_eV": 0.12}, {"is_this_atom's": true, "share": 0.33, "neighbours": "3 Ga at 1.84 to 1.94 Å", "Bader_charge_e": -1.3, "shift_from_the_mean_eV": -0.22}]}], "structure_in_r²SCAN": {"shape": "One Zn lies on a 6-fold site of Ga, with 6 O at 1.99 to 2.29 Å. One Zr lies on a 6-fold site of Ga, with 6 O at 1.97 to 2.23 Å. Those two atoms are 3.08 Å apart. The site of Ga that holds Zn is of kind 2 of 2, which has 6 O at 1.94 to 2.07 Å in the perfect crystal. The site of Ga that holds Zr is of kind 2 of 2, which has 6 O at 1.94 to 2.07 Å in the perfect crystal.", "largest_force_eV_per_Å": 0.03, "triplet_above_the_closed_shell_at_this_structure_and_k_point_eV": 3.6, "nearest_and_most_shifted_atoms": {"columns": "atom, x, y and z (Å from the defect's middle), Bader charge (e), and initial-state shift (eV; Ga 2p, O 1s, Zn 2p and Zr 3d) from its own site in the perfect crystal, or for one of the defect's own atoms from its reference", "rows": ["Zn1 0.007 -1.540 0.018 +1.38 +0.62", "Zr2 -0.007 1.540 -0.018 +2.67 -0.57", "O3 0.443 0.065 -1.250 -1.29 +0.06", "O4 0.445 -3.090 -1.152 -1.29 -0.48", "O5 -1.958 -1.420 -0.309 -1.29 -0.36", "O6 -2.030 1.595 -0.319 -1.32 +0.28", "O7 0.355 3.214 -1.159 -1.31 +0.26", "O8 1.946 -1.426 0.807 -1.30 -0.30", "O9 -0.136 0.147 1.556 -1.32 -0.20", "O10 -0.141 -3.067 1.496 -1.30 -0.36", "O11 1.987 1.627 0.749 -1.34 -0.02", "O12 -0.151 3.182 1.481 -1.34 +0.02", "Ga13 0.018 -4.498 0.061 +2.00 -0.25", "Ga14 1.724 -2.968 2.145 +2.00 -0.15", "Ga15 -0.006 4.705 0.072 +2.00 +0.14", "Ga16 1.759 0.039 2.190 +2.00 -0.03", "O17 -1.107 1.604 -3.144 -1.30 +0.22"]}, "references": {"Zn_Ga(-1)": "One Zn lies on a 6-fold site of Ga, with 6 O at 2.00 to 2.21 Å. The site of Ga that holds Zn is of kind 2 of 2, which has 6 O at 1.94 to 2.07 Å in the perfect crystal.", "Zr_Ga(+1)": "One Zr lies on a 6-fold site of Ga, with 6 O at 2.02 to 2.18 Å. The site of Ga that holds Zr is of kind 2 of 2, which has 6 O at 1.94 to 2.07 Å in the perfect crystal."}, "primitive_cell_Å": ["0.0000 3.0398 0.0000", "-1.3888 0.0000 5.6410", "6.1283 -1.5199 0.0022"], "supercell_matrix": [[-2, -2, -1], [-4, 1, 0], [1, -1, -2]], "nearest_image_Å": 12.6}, "run_times": ["r²SCAN relaxation in VASP, with core levels and a triplet's single point, 3 runs (170 atoms): 1,705 to 1,948 s each on 16 vCPUs (AMD EPYC, Intel Xeon).", "r²SCAN relaxation of the perfect cell in VASP, with core levels (170 atoms): 1,010 s on 16 vCPUs (AMD EPYC).", "r²SCAN single point in VASP, and its Bader charges in critic2, 4 runs (170 atoms): 614 to 824 s each on 16 vCPUs (AMD EPYC, Intel Xeon).", "r²SCAN single points without a core hole and with each, in VASP, from a semilocal warm-up, 4 runs (170 atoms): 1,237 to 3,370 s each on 16 vCPUs (AMD EPYC).", "HSE06 single point without a core hole, in VASP, from a semilocal warm-up, 4 runs (170 atoms): 2,408 to 3,447 s each on 16 vCPUs (AMD EPYC).", "HSE06 single point with a core hole, in VASP, from a semilocal warm-up, 8 runs (170 atoms): 2,137 to 3,266 s each on 16 vCPUs (AMD EPYC, Intel Xeon).", "PBEsol single points without a core hole and with each, in VASP, from a semilocal warm-up, 4 runs (170 atoms): 687 to 2,199 s each on 16 vCPUs (AMD EPYC).", "PBEsol single point without a core hole, in VASP, from a semilocal warm-up (170 atoms): 371 s on 16 vCPUs (AMD EPYC)."]}